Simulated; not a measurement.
{"formula": "LiNbO3", "space_group": "R-3", "property": "point defect", "of": {"defect": "Nb vacancy"}, "method": {"name": "r²SCAN supercell at one k-point, searched from several starting structures in PBEsol, relaxed in VASP, given its energies by single points in our DFT code, corrected for its size, and set against HSE06's band edges", "program": "VASP 6.6.1 for the supercells' structures, with our DFT code for their energies, our DFT code for the band edges and the permittivity, and pydefect 0.10.1 for the correction", "known_error": "This sort of defect wasn't checked systematically, but donors' levels deeper than 0.1 eV were 0.4 eV from measured ones on average, and anion vacancies' 0.6 eV; formation energies were 0.5 eV off for Schottky and Frenkel pairs, nearly all in halides, and a like calculation of neutral oxygen vacancies was 0.8 eV off. All those tests but the oxygen vacancies' had VASP's energies for the supercells, and not our DFT code's. The cells weren't relaxed again in our DFT code, which would usually change the energies only slightly."}, "notes": ["Charges from +3 to −5 were calculated, in a supercell of 80 atoms whose images lie 10.4 Å apart. There, at one mean-value k-point, away from Γ, VASP relaxed 71 defect structures with PBEsol, and then, with r²SCAN, the best at each charge that the defect held. A relaxation stops, often at its first step in the second functional, once it is predicted to gain under 4 meV more in the first or 8 meV in the second, and that gain is counted. One that runs out of steps may have up to 50 meV left. The size correction (after Kumagai and Oba) uses a static permittivity of 11 to 27 by axis.", "The remaining notes are on the crystal's structure and ground state.", "A real form can lie above another if it is made at high pressure or temperature. DFT can also misrank two forms, as r²SCAN puts rutile above anatase, and hcp Co above bcc.", "In a wide-gap oxide of Ti, V, Nb, Ta, Mo or W, the gap in r²SCAN is typically 0 to 15% below the measured edge of absorption, by our tests."], "caution": "Some of these results are doubtful; see the notes after them.", "values": {"host_band_gap_eV": 5.5, "stable_charges": null, "transition_levels": [{"charges": "+3/+2", "above_valence_band_eV": 0.96, "below_conduction_band_eV": 4.53}, {"charges": "+2/+1", "above_valence_band_eV": null, "below_conduction_band_eV": null}, {"charges": "+1/0", "above_valence_band_eV": null, "below_conduction_band_eV": null}, {"charges": "0/-2", "above_valence_band_eV": 2.75, "below_conduction_band_eV": 2.75}, {"charges": "-2/-3", "above_valence_band_eV": null, "below_conduction_band_eV": null}, {"charges": "-3/-5", "above_valence_band_eV": null, "below_conduction_band_eV": null}], "formation_energy_with_fermi_level_at_valence_band_top_eV": {"+3": 1.39, "+2": 2.36, "+1": null, "0": 5.5, "-1": 8.29, "-2": 11.01, "-3": null, "-4": 17.39, "-5": null}, "formation_energy_with_fermi_level_in_mid_gap_eV": null, "growth_for_these_energies": {"favours_the_defect": "most", "chemical_potentials_from_elements_at_0_K_eV": {"Nb": -7.42}, "in_equilibrium_with": ["solid Li₃NbO₄ from the Materials Project", "solid LiNb₃O₈ from the Materials Project", "solid Li₁₇Nb₁₈O₅₄ from the Materials Project"]}, "opposite_growth": {"chemical_potentials_from_elements_at_0_K_eV": {"Nb": -1.72}, "in_equilibrium_with": ["solid Li₃NbO₄ from the Materials Project", "solid LiNb₃O₈ from the Materials Project", "solid LiNbO₂ from the Materials Project"], "adds_to_formation_energy_eV": 5.71}, "unpaired_electrons": {"+3": 2, "+2": 1, "+1": 0, "0": 1, "-2": 1, "-3": 0, "-5": null}}, "structure": {"cell": {"a": 5.209, "c": 14.218}, "sites": [["Li", "6c", 0, 0, 0.1432], ["Nb", "6c", 0, 0, 0.3562], ["O", "18f", 0.0289, 0.3173, 0.2556]], "relaxed_in": "r²SCAN", "starting_structure": "a measured one from the Crystallography Open Database"}, "ground_state": {"method": "r²SCAN", "program": "our DFT code", "energy_above_hull_meV_per_atom": 31, "magnetic_order": "none"}, "notes_on_the_results": {"notes": ["Aligned by the mean electrostatic potential, HSE06's valence-band top lies 0.72 eV below r²SCAN's, and its conduction-band bottom 0.42 eV above r²SCAN's, whose gap is 4.36 eV with the supercell's settings. Unless it is said below, a deep level stays put while those edges move, so its depth changes by that edge's shift.", "The formation energies and levels are from single points in our DFT code with r²SCAN, at the same k-point, on the structures that VASP relaxed: the perfect cell's and the defect's at charges of +3, +2, +1, 0, −1, −2, −3, −4 and −5. The elements' energies are our DFT code's too, as the chemical potentials are. The structures, the spins, the orbitals that decide which states count and the relaxation that follows a capture are VASP's. So are r²SCAN's own gap and band edges above, and the energy by which the perfect crystal traps a carrier, which therefore compares only roughly with the energies here.", "The level (0/−2) takes more than one electron at once, but there the charge −1 lies 0.03 eV higher, so near that a negative U isn't shown.", "At a charge of −5, its 6 nearest O (at first 1.88 to 2.13 Å away) move about 0.2 Å outwards. At a charge of −2, with one unpaired electron and 83% of the atoms' spin on two O, one O atom nearby moves 1.8 Å, and then has 1 O at 1.36 Å. At a charge of 0, with one unpaired electron and 94% of the atoms' spin on three O, one O atom nearby moves 1.9 Å, into the empty site, and then has 2 O at 1.36 Å. At a charge of +2, with one unpaired electron and 89% of the atoms' spin on two O, one O atom nearby moves 2.1 Å, into the empty site, and then has 1 O at 1.25 Å, while one other O atom moves 1.2 Å, and 4 atoms have between them formed 2 O–O bonds of 1.25 to 1.33 Å. At a charge of +3, with two unpaired electrons and 92% of the atoms' spin on six O, one O atom nearby moves 2.1 Å, into the empty site, and then has 1 O at 1.38 Å, while 2 other O atoms move 2.0 to 2.1 Å, and 6 atoms have between them formed 3 O–O bonds of 1.38 Å.", "At a charge of −1 it or the atoms near it can rearrange, but the best such structure that was found misses being stable by 0.03 eV where it comes nearest: one O atom nearby moves 1.9 Å, into the empty site, and then has 2 O at 1.48 Å.", "These energies put the crystal 4 meV per atom above its competing phases of other formulas, which is within the functional's error, so it is taken as level with them, which narrows the chemical potentials' range or fixes them.", "At a charge of −1 the defect can capture an electron from the conduction-band bottom, which frees 2.77 eV. Its luminescence isn't settled, since with the atoms held the charge of −2 didn't stay on the defect, so these numbers are only for information. The atoms then move, by 4.8 amu^½ Å in mass-weighted distance, and give 2.50 eV to phonons, so the emission peaks at 0.27 eV. Of that relaxation, 0.11 eV is the correction for the cell's size, mostly for the ions' polarisation beyond it. The motion and its forces are only those within the cell. By the forces that set off that motion, the phonons' mean energy is 12 meV, and so the Huang–Rhys factor is 202. That makes the band 0.41 eV wide at half its height in the cold, and 0.85 eV at 300 K. The two states' parabolas cross 0.01 eV up, which is the classical barrier to capture without light. Any error in HSE06's gap passes into these energies. This capture is at the level (−1/−2), 2.72 eV above the valence-band top and 2.77 eV below the conduction-band bottom. That isn't among the levels above, since the state at a charge of −1 misses being stable by 0.03 eV where it comes nearest. In that state, one O atom nearby moves 1.9 Å, into the empty site, and then has 2 O at 1.48 Å. Stiff modes rule the phonons' mean energy, so the Huang–Rhys factor is a lower bound. By these energies so much of what the capture frees goes to phonons that it would hardly give light, so its peak and width are only for information. In our tests in GaN, this method's emission peaks were 0.15 to 0.9 eV too low.", "At a charge of −3 or above, the vacancy's holes can bond the anions around it in many ways. So further starting structures brought those anions together, or moved one towards the empty site. The most promising new structures, if any, were also relaxed in r²SCAN, and count where it finds them clearly lower. A still lower one isn't ruled out. At a charge of −5 the correction for the cell's size is 3.9 eV. It takes the charge as a point, and hasn't been tested here at so high a charge, so what rests on that state is less sure than usual.", "The closed shell at a charge of +1 came out unstable beside a stable open one, from whose structure it wasn't started. So a lower form or spin of it may have been missed, and its energy and levels aren't settled. The closed shell at a charge of −3 came out unstable beside a stable open one, from whose structure it wasn't started. So a lower form or spin of it may have been missed, and its energy and levels aren't settled. That charge may be the lowest in mid-gap, so the energy there isn't settled. With the Fermi level at the conduction-band bottom, Li on Nb's site and a distant vacancy of Li together cost 1.3 eV less by VASP, so there this vacancy may turn into such a pair.", "These numbers aren't settled, and are only for information. The charges that came out stable are +3, +2, 0, −2 and −5. With the Fermi level at the valence-band top, the formation energy came out at 4.32 eV at a charge of +1 and 14.48 eV at −3. Counted from the valence-band top, the runs put the level (+2/0) at 1.57 eV and the level (−2/−5) at 3.09 eV. In mid-gap the formation energy came out at 5.50 eV.", "O₂ is taken as no richer than at 1000 K and 1 bar, and all else is at 0 K. With the Fermi level near enough to the conduction-band bottom its energy is below zero, so it would form until it had pushed the Fermi level back.", "The size correction reaches 3.9 eV, so the energy at a charge of −4 and −5 is less sure. By this method, the last hole at a charge of +3 is bound hardly more deeply, if at all, than one that traps itself in the perfect crystal, which gains 0.77 eV with its self-interaction avoided. So it may belong or pass to the host, and that charge may not be stable. Its structure at a charge of +1 and −3 isn't described here, and may differ by bonds that are broken or made. Each charge's spin was chosen at a k-point that splits degenerate levels, and in PBEsol unless another came close there, so a higher one may be the true one. Only the nearest neighbours are listed, so longer bonds may be left out. In such a compound of Nb, HSE06's gap may be too wide as well as too narrow, and the levels' depths err with it. The edges' error also passes into the formation energies of charged states, and of those with a shallow or localised carrier.", "Separate calculations, on this crystal or similar ones, suggest that, at a charge of −5, the vacancy may have a lower structure than this search found, in which an atom of another element has left its own site for the empty one. So the values that this is estimated to change most aren't given, and others may be off by some tenths of an eV. The other values and notes are for the structures that were found, which may persist behind a barrier that wasn't calculated.", "The remaining notes are on the crystal's structure and ground state.", "The crystal lies 31 meV per atom above another structure of this formula, a measured one (COD 2101175) in space group R3c."]}, "run_times": {"this_property": ["Our DFT code, r²SCAN single point, 11 runs: from 4 s (10 atoms, 98 k-points) to 26 s (79 atoms, 1 k-point, spin-polarised, charged cell) on 4 vCPUs, summing to 3.2 min.", "Our DFT code, HSE06 single point with band energies (10 atoms, 4×4×4 k-mesh, bands at 3 k-points): 20 s on 16 vCPUs (AMD EPYC).", "Our DFT code, r²SCAN single point with band energies (10 atoms, 196 k-points, bands at 4 k-points): 6 s on 4 vCPUs (AMD EPYC).", "Our DFT code, r²SCAN DFPT Γ-point phonons, permittivity and Born charges with their ground state (10 atoms, 98 k-points, further k-points of its own for the field's response): 13 s on 16 vCPUs (AMD EPYC).", "pydefect, finite-size charge corrections, 85 runs: 2 to 4 s each on 4 vCPUs, summing to 3.6 min.", "Its runs, timed or not, include those on the perfect crystal, and any on an element, but not those behind its hull of competing phases."]}}